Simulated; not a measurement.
{"material": "amorphous H₄₀N₃₀B₂₀Si₁₀ at 2.261 g/cm³", "nominal_atomic_percent": {"B": 20.0, "H": 40.0, "N": 30.0, "Si": 10.0}, "how_its_cells_were_made": "Learned potentials (NEPs) cooled 6 melts of about 140 atoms (starting temperature 3600 to 3900 K) at 7.8 to 33 K/ps, at the stated density. Of several coolings of each, the amorphous one of lowest energy was annealed by the learned potential PET-MAD. The amorphous ones were 6 from the NEP fitted to PBEsol. VASP, in r²SCAN+rVV10 without spin, then relaxed each glass's atoms at 0 K. Springs hindered gas molecules from forming while it was hot. The density is an input. So fast a quench leaves far more dangling bonds than a real film has, and the composition may really crystallise or unmix.", "cells": 6, "density": {"method": "It's an input.", "g_per_cm3": 2.26}, "pressure": {"method": "The static pressure at that density, in r²SCAN+rVV10 by our DFT code.", "known_error": "It was within 1.5 GPa of VASP's in 19 films. It depends on the quench, and isn't a prediction of a deposited film's stress.", "gpa": 9.3}, "thermal_conductivity": {"method": "Calculated by the harmonic theory of Allen and Feldman, in r²SCAN+rVV10 without spin, by our plane-wave PAW DFT code. That relaxed each cell's atoms again at its volume, to 0.003 eV/Å, and found its force constants by perturbation theory, at 500 eV and the k-point (¼, ¼, ¼). They were interpolated to 4×4×4 wavevectors, with the long-ranged forces of the Born charges. A mode's diffusivity sums its couplings to the others by the heat flux, and we gave that sum's delta function a Gaussian's standard deviation of 2 to 2.1 meV, which is four spacings of the lower half of the modes. The modes have Bose–Einstein statistics, and the structure is frozen at every temperature. Anharmonicity, the long free paths of sound waves, any electrons' heat and a film's interfaces are left out.", "known_error": "It failed its check, and can read far too low. For 17 films of silicon nitride, silicon and carbon at room temperature, it gave a median 0.7 of the measured value, and 0.4 to 1.0 for eight in ten. It told them apart no better than one constant does. Hydrogenated silicon came out at a third of the measured value, and a bulk diamond-like carbon at under a tenth. Three carbon films read 0.8 to 1.5 at room temperature, and 0.4 to 0.9 at 100 K.", "numerical_tests": "In tests on ten networks' cells, more k-points moved the value at 300 K by 1% or less, and the Born charges' forces by up to 3%. Twice the atoms raised silicon's by 11%. VASP's force constants, with our own sum, agreed within about 1% in one cell.", "cautions": ["Some of these results are doubtful; see the notes after them."], "at_300_k_w_per_m_k": 0.984, "its_standard_error_over_the_cells": 0.02, "by_cell_at_300_k_w_per_m_k": {"1": 0.924, "2": 1.05, "3": 0.998, "4": 1.02, "5": 0.934, "6": 0.978}, "thermal_diffusivity_at_300_k_mm2_per_s": 0.454, "by_temperature_w_per_m_k": {"100 K": 0.381, "150 K": 0.582, "200 K": 0.744, "250 K": 0.876, "300 K": 0.984, "400 K": 1.14, "500 K": 1.25, "600 K": 1.32}, "notes_on_the_results": {"cautions": ["In cell 4, some interpolated modes away from Γ are imaginary, and are left out.", "In every cell, halving or doubling the Gaussian changes the value at 100 K by 11 to 15%."]}}, "minimum_thermal_conductivity": {"method": "Cahill and Pohl's formula, for comparison, with the speeds of sound from Voigt's averages of VASP's r²SCAN+rVV10 elastic constants. For those a learned potential proposed how the ions follow a strain.", "known_error": "For 17 films, the value at 300 K was a median 0.75 of the measured one, and 0.55 to 1.5 for eight in ten. It told them apart no better than one constant does.", "longitudinal_and_transverse_speeds_km_per_s": [9.23, 5.0], "at_300_k_w_per_m_k": 1.8, "at_high_temperature_w_per_m_k": 2.9}, "thermodynamics": {"method": "Our harmonic sums over the same r²SCAN+rVV10 modes of our DFT code, at constant volume.", "known_error": "They weren't checked against measurements. They leave out anharmonicity, expansion, the glass transition and the configurational entropy.", "heat_capacity_j_per_g_k": {"100 K": 0.215, "150 K": 0.4, "200 K": 0.59, "250 K": 0.78, "300 K": 0.959, "400 K": 1.27, "500 K": 1.51, "600 K": 1.69}, "vibrational_entropy_at_300_k_j_per_k_and_mole_of_atoms": 6.51, "zero_point_energy_mev_per_atom": 194.0}, "vibrations": {"method": "Our sums over the same harmonic r²SCAN+rVV10 modes and Allen–Feldman diffusivities of our DFT code, with the cells pooled. A participation ratio is 1 where all atoms share a mode's energy equally.", "known_error": "They weren't checked against measurements. In four cells of various glasses, VASP's wavenumbers agreed within about 5 cm⁻¹ (root mean square). So small a cell describes the lowest band poorly, and overstates a localised mode's participation ratio.", "columns": ["per cent of the modes", "their mean diffusivity in mm²/s", "per cent of the conductivity at 300 K", "their mean participation ratio at Γ", "per cent of the infrared intensity at Γ, by the Born charges of every cell"], "by_wavenumber_per_cm": {"0 to 200": [5.6, 0.984, 31.8, 0.24, 0.6], "200 to 400": [13.4, 0.538, 36.5, 0.29, 2.9], "400 to 600": [12.4, 0.351, 16.8, 0.31, 5.3], "600 to 800": [13.1, 0.244, 8.1, 0.27, 10.4], "800 to 1000": [14.7, 0.191, 4.4, 0.26, 17.2], "1000 to 1200": [14.2, 0.129, 1.6, 0.19, 17.4], "1200 to 1400": [9.7, 0.121, 0.6, 0.13, 15.4], "1400 to 1600": [3.0, 0.092, 0.1, 0.06, 8.0], "1600 to 1800": [0.5, 0.005, 0.0, 0.01, 0.7], "1800 to 2000": [0.3, 0.074, 0.0, 0.01, 1.8], "2000 to 2200": [1.0, 0.013, 0.0, 0.01, 3.0], "2200 to 2400": [2.7, 0.007, 0.0, 0.01, 3.7], "2400 to 2600": [1.9, 0.004, 0.0, 0.01, 2.9], "2600 to 2800": [1.6, 0.004, 0.0, 0.01, 1.6], "2800 to 3000": [0.4, 0.005, 0.0, 0.01, 1.4], "3000 to 3200": [0.4, 0.004, 0.0, 0.01, 1.6], "3200 to 3400": [1.6, 0.002, 0.0, 0.01, 3.0], "3400 to 3600": [3.2, 0.002, 0.0, 0.01, 3.1], "3600 to 3800": [0.3, 0.0, 0.0, 0.01, 0.1]}}, "dielectric_response": {"method": "Perturbation theory in r²SCAN+rVV10 by our DFT code, on a shifted 2×2×2 mesh, with the ions' part from the harmonic modes at Γ. One soft mode can dominate that part in a cell, so these are medians over every cell.", "known_error": "These weren't checked against measurements, and defect levels in a quenched cell's gap can inflate them. In 16 cells the electronic constant was a median 7% above that of a method in VASP, and the static one 11%.", "electronic_dielectric_constant": 4.12, "static_dielectric_constant": 7.75, "mean_born_charges_e": {"B": 1.72, "H": -0.08, "N": -2.0, "Si": 2.88}}, "run_times": ["r²SCAN+rVV10 relaxation, perturbation theory with a field and Allen–Feldman sums in our DFT code, 6 runs (140 atoms): 569 to 823 s each on 16 vCPUs (AMD EPYC)."]}